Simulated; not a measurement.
{"formula": "LaNi5Ga2", "space_group": "Immm", "property": "orbital make-up of the electronic states", "method": {"name": "r²SCAN, with Löwdin's projections of the states", "program": "our DFT code", "known_error": "In our tests on 61 crystals, our DFT code and VASP agreed within 0.05 eV on a centre and 1 point on a share nine times in ten, but another choice of orbitals often changes a share by 10 to 60% of itself, and typically moves a centre by 0.1 eV, or by 0.3 for an early metal's d and 0.7 for a metal's p."}, "notes": ["Our DFT code projects the states on free atoms' orbitals, made orthogonal by Löwdin's method, and our own script averages over energy, so counts and shares are approximate.", "A shell's centre is the mean energy of the middle 80% of its filled states, over all its element's atoms, and its marks are the means around their 10% and 90% points. Its count includes its share of the bonds, so a formally empty shell has one too.", "Energies are from the Fermi level, and states are counted down to −12 eV, or −17 for La 5d, Ga 4s and Ga 4p. A shell may have gaps between its marks, so its centre is a mean and needn't be a level. Weight in a distant band can pull a mark far out, and the centre too.", "Densities of states are of both spins, and are converged to about 5%, except beside narrow peaks and in dips. Those at the Fermi level are averaged over about 0.1 eV, so beside a steep edge they take in its tail.", "The rest of the states lies in shells that aren't named, such as most elements' outer s, or in no orbital, as between the atoms. Most metals' empty p shells aren't projected on, so their neighbours' counts and shares take in part of that weight.", "The d shell of La is wide enough to take in part of the neighbours' states, so its weight in the filled states and at the Fermi level can be too high.", "The f shell of La is empty in the free atom, so its count is mixed in from other states, and its weight in the filled states and at the Fermi level depends much on the projection."], "values": {"filled_shells": {"La 5d": {"electrons_per_atom": 2.4, "centre_eV": -2.61, "lower_mark_eV": -6.4, "upper_mark_eV": -0.5}, "La 4f": {"electrons_per_atom": 0.2, "centre_eV": -1.76, "lower_mark_eV": -3.9, "upper_mark_eV": -0.4}, "Ni 3d": {"electrons_per_atom": 8.9, "centre_eV": -1.81, "lower_mark_eV": -3.2, "upper_mark_eV": -0.8}, "Ga 4s": {"electrons_per_atom": 1.3, "centre_eV": -7.06, "lower_mark_eV": -8.8, "upper_mark_eV": -2.7}, "Ga 4p": {"electrons_per_atom": 2.4, "centre_eV": -3.29, "lower_mark_eV": -6.4, "upper_mark_eV": -1.0}}, "states_at_the_fermi_level_per_eV_per_atom": 0.53, "mean_states_per_eV_per_atom_in_ranges_from_the_fermi_level": {"−1.5 to 0 eV": 1.69, "−0.3 to 0 eV": 0.58, "0 to 0.3 eV": 0.54, "0 to 1.5 eV": 0.56}, "shares_at_the_fermi_level_percent": {"Ni 3d": 53, "Ga 4p": 19, "La 5d": 14, "Ga 4s": 2, "La 4f": 1, "the rest": 10}, "states_at_the_fermi_level_per_eV_per_atom_of_its_element": {"La 5d": 0.61, "La 4f": 0.061, "Ni 3d": 0.45, "Ga 4s": 0.053, "Ga 4p": 0.4}}, "structure": {"cell": {"a": 3.735, "b": 6.567, "c": 9.495}, "sites": [["La", "2a", 0, 0, 0], ["Ni", "2d", 0.5, 0, 0.5], ["Ni", "8l", 0, 0.1847, 0.3643], ["Ga", "4j", 0.5, 0, 0.2591]], "relaxed_in": "r²SCAN", "starting_structure": "a calculated one from the Alexandria database"}, "ground_state": {"method": "r²SCAN", "program": "our DFT code", "energy_above_hull_meV_per_atom": 113, "magnetic_order": "none"}, "notes_on_the_results": {"notes": ["Within 1.5 eV of the Fermi level the density of states, per eV and atom and averaged over about 0.1 eV, is highest (2.89) at −1.30 eV. Within 1.5 eV of the Fermi level it is lowest (0.47) at the upper end of that range."]}, "run_times": {"this_property": ["Our DFT code, r²SCAN single point with density of states (8 atoms, 11×11×11 k-mesh, 20×20×20 k-mesh for the density of states): 42 s on 16 vCPUs (AMD EPYC)."]}}